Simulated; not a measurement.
{"formula": "Y2FeC4", "space_group": "Ibam", "property": "shifts of the vibrations at Γ with pressure", "method": {"name": "harmonic modes at Γ, from force constants by displacements in r²SCAN, in cells with 2% less and more volume, with the shape and atoms relaxed, in the same magnetic order", "program": "The DFT code, with our own scripts for the modes and their slopes", "known_error": "In our only test on a metal, Sb, the slope was nearly twice the measured one, while in 14 insulators without moments, half of 62 measured slopes, all under 10 cm⁻¹ per GPa, were met within 0.4."}, "notes": ["A Grüneisen parameter is −d ln ν/d ln V, and a slope is that times the frequency over the bulk modulus, both at zero pressure and 0 K.", "In our tests, two codes' Grüneisen parameters differed by up to 0.15 for lines above 170 cm⁻¹, and mostly by up to 0.4 for those from 90 to 150, and none under 90 was compared. For a line near 90 cm⁻¹ that pressure softens fast, they were −5.9 and −4.4.", "In our tests on 20 non-magnetic metals in r²SCAN, 1.5 times the k-points along each axis changed the highest line's Grüneisen parameter by 3% or less in 18, and by 10 and 14% in the other two.", "The magnetic order lowers the symmetry, and so splits some lines. Their means are given.", "The k-points can move a metal's low modes far: in our tests a denser mesh raised one by half in one metal, and made a large imaginary one real in another.", "The remaining notes are on the crystal's structure and ground state.", "r²SCAN puts the magnetic metals Cr, Fe and Co too low in energy beside many of their compounds, so one that has been made can seem unstable, most of all where that element is among its competing phases."], "caution": "Some of these results are doubtful; see the notes after them.", "structure": {"cell": {"a": 7.452, "b": 9.663, "c": 5.009}, "sites": [["Y", "8j", 0.1579, 0.3559, 0], ["Fe", "4a", 0, 0, 0.25], ["C", "8j", 0.1638, 0.6286, 0], ["C", "8j", 0.1648, 0.0777, 0]], "relaxed_in": "r²SCAN", "starting_structure": "a calculated one from the Materials Project"}, "values": {"highest_mode_slope_cm-1_per_GPa": 3.8, "highest_mode_gruneisen_parameter": 0.43, "least_gruneisen_parameter_of_modes_from_50_cm-1": 0.17, "modes": [{"frequency_cm-1": 105, "symmetry": "B1u", "allowed_in": "infrared", "gruneisen_parameter": 1.4, "slope_cm-1_per_GPa": 1.0, "kinetic_energy_and_motion": "Fe 57%, Y 29%"}, {"frequency_cm-1": 142, "symmetry": "B1g", "allowed_in": "Raman", "gruneisen_parameter": 2.2, "slope_cm-1_per_GPa": 2.1, "kinetic_energy_and_motion": "Y 99%"}, {"frequency_cm-1": 155, "symmetry": "B3u", "allowed_in": "infrared", "gruneisen_parameter": 2.8, "slope_cm-1_per_GPa": 2.9, "kinetic_energy_and_motion": "Y 99%"}, {"frequency_cm-1": 157, "symmetry": "B3g", "allowed_in": "Raman", "gruneisen_parameter": 0.8, "slope_cm-1_per_GPa": 0.9, "kinetic_energy_and_motion": "Y 93%"}, {"frequency_cm-1": 159, "symmetry": "B2u", "allowed_in": "infrared", "gruneisen_parameter": 1.6, "slope_cm-1_per_GPa": 1.7, "kinetic_energy_and_motion": "Fe 62%, Y 27%"}, {"frequency_cm-1": 165, "symmetry": "Ag", "allowed_in": "Raman", "gruneisen_parameter": 1.2, "slope_cm-1_per_GPa": 1.3, "kinetic_energy_and_motion": "Y 97%"}, {"frequency_cm-1": 178, "symmetry": "B2u", "allowed_in": "infrared", "gruneisen_parameter": 1.43, "slope_cm-1_per_GPa": 1.7, "kinetic_energy_and_motion": "Y 97%"}, {"frequency_cm-1": 178, "symmetry": "Au", "allowed_in": "neither Raman nor infrared", "gruneisen_parameter": 0.74, "slope_cm-1_per_GPa": 0.9, "kinetic_energy_and_motion": "Y 97%"}, {"frequency_cm-1": 179, "symmetry": "B1g", "allowed_in": "Raman", "gruneisen_parameter": 1.97, "slope_cm-1_per_GPa": 2.4, "kinetic_energy_and_motion": "Y 98%"}, {"frequency_cm-1": 184, "symmetry": "B2g", "allowed_in": "Raman", "gruneisen_parameter": 0.17, "slope_cm-1_per_GPa": 0.2, "kinetic_energy_and_motion": "Y 70%, Fe 23%"}, {"frequency_cm-1": 199, "symmetry": "Ag", "allowed_in": "Raman", "gruneisen_parameter": 1.28, "slope_cm-1_per_GPa": 1.7, "kinetic_energy_and_motion": "Y 97%"}, {"frequency_cm-1": 213, "symmetry": "B3u", "allowed_in": "infrared", "gruneisen_parameter": 1.36, "slope_cm-1_per_GPa": 2.0, "kinetic_energy_and_motion": "Fe 47%, Y 34%, C 19%"}, {"frequency_cm-1": 226, "symmetry": "B2g", "allowed_in": "Raman", "gruneisen_parameter": 0.47, "slope_cm-1_per_GPa": 0.7, "kinetic_energy_and_motion": "Fe 70%, Y 27%"}, {"frequency_cm-1": 299, "symmetry": "B3g", "allowed_in": "Raman", "gruneisen_parameter": 0.88, "slope_cm-1_per_GPa": 1.8, "kinetic_energy_and_motion": "Fe 85%"}, {"frequency_cm-1": 350, "symmetry": "B2u", "allowed_in": "infrared", "gruneisen_parameter": 2.02, "slope_cm-1_per_GPa": 4.8, "kinetic_energy_and_motion": "C 90%; shifts C₂ groups"}, {"frequency_cm-1": 372, "symmetry": "B1g", "allowed_in": "Raman", "gruneisen_parameter": 1.32, "slope_cm-1_per_GPa": 3.3, "kinetic_energy_and_motion": "Fe 76%, C 23%"}, {"frequency_cm-1": 376, "symmetry": "B3u", "allowed_in": "infrared", "gruneisen_parameter": 1.92, "slope_cm-1_per_GPa": 4.9, "kinetic_energy_and_motion": "C 96%; shifts C₂ groups"}, {"frequency_cm-1": 394, "symmetry": "Ag", "allowed_in": "Raman", "gruneisen_parameter": 1.73, "slope_cm-1_per_GPa": 4.6, "kinetic_energy_and_motion": "C 97%; shifts C₂ groups"}, {"frequency_cm-1": 408, "symmetry": "Au", "allowed_in": "neither Raman nor infrared", "gruneisen_parameter": 2.99, "slope_cm-1_per_GPa": 8.3, "kinetic_energy_and_motion": "C 99%; shifts C₂ groups"}, {"frequency_cm-1": 414, "symmetry": "B1g", "allowed_in": "Raman", "gruneisen_parameter": 1.59, "slope_cm-1_per_GPa": 4.5, "kinetic_energy_and_motion": "C 90%; shifts C₂ groups"}, {"frequency_cm-1": 416, "symmetry": "B2g", "allowed_in": "Raman", "gruneisen_parameter": 1.68, "slope_cm-1_per_GPa": 4.7, "kinetic_energy_and_motion": "C 93%; shifts C₂ groups"}, {"frequency_cm-1": 420, "symmetry": "B1u", "allowed_in": "infrared", "gruneisen_parameter": 1.71, "slope_cm-1_per_GPa": 4.9, "kinetic_energy_and_motion": "C 76%, Fe 20%; shifts C₂ groups"}, {"frequency_cm-1": 425, "symmetry": "B3g", "allowed_in": "Raman", "gruneisen_parameter": 1.65, "slope_cm-1_per_GPa": 4.8, "kinetic_energy_and_motion": "C 91%; shifts C₂ groups"}, {"frequency_cm-1": 489, "symmetry": "Ag", "allowed_in": "Raman", "gruneisen_parameter": 0.42, "slope_cm-1_per_GPa": 1.4, "kinetic_energy_and_motion": "C 99%; shifts C₂ groups"}, {"frequency_cm-1": 496, "symmetry": "Au", "allowed_in": "neither Raman nor infrared", "gruneisen_parameter": 1.39, "slope_cm-1_per_GPa": 4.7, "kinetic_energy_and_motion": "C 97%; turns C₂ groups"}, {"frequency_cm-1": 518, "symmetry": "B2u", "allowed_in": "infrared", "gruneisen_parameter": 1.09, "slope_cm-1_per_GPa": 3.8, "kinetic_energy_and_motion": "C 92%; shifts C₂ groups"}, {"frequency_cm-1": 520, "symmetry": "B1g", "allowed_in": "Raman", "gruneisen_parameter": 1.08, "slope_cm-1_per_GPa": 3.8, "kinetic_energy_and_motion": "C 86%; shifts C₂ groups"}, {"frequency_cm-1": 528, "symmetry": "B1u", "allowed_in": "infrared", "gruneisen_parameter": 1.08, "slope_cm-1_per_GPa": 3.9, "kinetic_energy_and_motion": "C 94%; turns C₂ groups"}, {"frequency_cm-1": 529, "symmetry": "B2g", "allowed_in": "Raman", "gruneisen_parameter": 0.94, "slope_cm-1_per_GPa": 3.4, "kinetic_energy_and_motion": "C 97%; turns C₂ groups"}, {"frequency_cm-1": 532, "symmetry": "B3g", "allowed_in": "Raman", "gruneisen_parameter": 0.74, "slope_cm-1_per_GPa": 2.7, "kinetic_energy_and_motion": "C 92%; turns C₂ groups"}, {"frequency_cm-1": 561, "symmetry": "B1g", "allowed_in": "Raman", "gruneisen_parameter": 1.17, "slope_cm-1_per_GPa": 4.5, "kinetic_energy_and_motion": "C 98%; turns C₂ groups"}, {"frequency_cm-1": 567, "symmetry": "B3u", "allowed_in": "infrared", "gruneisen_parameter": 1.25, "slope_cm-1_per_GPa": 4.8, "kinetic_energy_and_motion": "C 86%"}, {"frequency_cm-1": 590, "symmetry": "Ag", "allowed_in": "Raman", "gruneisen_parameter": 1.01, "slope_cm-1_per_GPa": 4.1, "kinetic_energy_and_motion": "C 98%; turns C₂ groups"}, {"frequency_cm-1": 603, "symmetry": "B3u", "allowed_in": "infrared", "gruneisen_parameter": 0.66, "slope_cm-1_per_GPa": 2.7, "kinetic_energy_and_motion": "C 81%, Fe 18%"}, {"frequency_cm-1": 637, "symmetry": "B2u", "allowed_in": "infrared", "gruneisen_parameter": 1.02, "slope_cm-1_per_GPa": 4.4, "kinetic_energy_and_motion": "C 89%; turns C₂ groups"}, {"frequency_cm-1": 1255, "symmetry": "B3u", "allowed_in": "infrared", "gruneisen_parameter": 0.48, "slope_cm-1_per_GPa": 4.1, "kinetic_energy_and_motion": "C 100%; stretches C–C"}, {"frequency_cm-1": 1264, "symmetry": "B2u", "allowed_in": "infrared", "gruneisen_parameter": 0.46, "slope_cm-1_per_GPa": 3.9, "kinetic_energy_and_motion": "C 100%; stretches C–C"}, {"frequency_cm-1": 1272, "symmetry": "B1g", "allowed_in": "Raman", "gruneisen_parameter": 0.48, "slope_cm-1_per_GPa": 4.2, "kinetic_energy_and_motion": "C 100%; stretches C–C"}, {"frequency_cm-1": 1329, "symmetry": "Ag", "allowed_in": "Raman", "gruneisen_parameter": 0.43, "slope_cm-1_per_GPa": 3.8, "kinetic_energy_and_motion": "C 100%; stretches C–C"}], "bulk_modulus_GPa": 147, "percent_change_of_axes_for_1_percent_of_volume": {"a": 0.19, "b": 0.52, "c": 0.29}}, "ground_state": {"method": "r²SCAN", "program": "dft", "energy_above_hull_meV_per_atom": 6, "magnetic_order": "antiferromagnetic"}, "notes_on_the_results": {"notes": ["If it's really a metal, free electrons largely hide the infrared lines.", "A separate calculation of its harmonic spectrum, by frozen waves, found no imaginary mode at its own wavevectors.", "The remaining notes are on the crystal's structure and ground state.", "DFT often gives a metal weak moments that the real one lacks, so this one's may not be real."]}, "run_times": {"this_property": ["r²SCAN relaxation in a fixed cell, 9 runs (28 atoms, 240 k-points, spin-polarised): from 41 s (2 steps) to 96 s (5 steps) on 16 vCPUs (AMD EPYC), summing to 9.1 min.", "r²SCAN finite-difference Γ-point phonons with their ground state, 3 runs (28 atoms, 240 k-points, spin-polarised): 2.5 to 2.9 h each on 16 vCPUs (AMD EPYC), summing to 8.0 h.", "Together these used 130 vCPU-hours."]}}